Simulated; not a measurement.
{"formula": "Ti5InGa3", "space_group": "P6_3/mcm", "property": "magnetic ground state among collinear orders", "method": {"name": "r²SCAN", "program": "dft", "known_error": "On metals with no moment on V to Ni or in an f shell in our tests, it told rightly whether a magnet has a net moment or is an antiferromagnet in 4 of 7, gave moments to 7 of 18 that have no magnetic order, and made weak magnets' moments several times too large. Its competing phases and elements may have used any of our builds. Put on one zero, their energies agreed within 0.13 meV per atom in nine of ten, but about one magnetic run in fifty ended in another state."}, "notes": ["The moments are spins alone, and a site's is that within a sphere whose radius is about 0.4 of its atom's shortest bond.", "A label such as Ti1 counts that element's sites, in the structure's order."], "caution": "Some of these results are doubtful; see the notes after them.", "structure": {"cell": {"a": 7.923, "c": 5.49}, "sites": [["Ti", "4d", "1/3", "2/3", 0], ["Ti", "6g", 0.3166, 0, 0.25], ["In", "2b", 0, 0, 0], ["Ga", "6g", 0.6383, 0, 0.25]], "relaxed_in": "r²SCAN", "starting_structure": "a calculated one from the Alexandria database"}, "values": {"magnetic_order": "antiferromagnetic", "kind_of_order_is_decided_in_this_method": false, "net_moment_μB_per_formula_unit": 0.0, "site_moments_μB": {"Ti1": [0.32, -0.32], "Ti2": [0.1, -0.1, 0.0]}, "list_of_orders": [{"order": "spins opposed in none of the Ti1–Ti1 pairs at 2.75 Å and 2/3 at 4.57 Å", "energy_meV_per_magnetic_atom": -0.6}, {"order": "the ground state's order (spins opposed in none of the Ti1–Ti1 pairs at 2.75 Å and 1/3 at 4.57 Å)", "energy_meV_per_magnetic_atom": -0.6}, {"order": "parallel spins", "energy_meV_per_magnetic_atom": 0}, {"order": "spins opposed in none of the Ti1–Ti1 pairs at 2.75 Å and all at 4.57 Å", "energy_meV_per_magnetic_atom": 0.3}]}, "ground_state": {"method": "r²SCAN", "program": "dft", "energy_above_hull_meV_per_atom": 86}, "notes_on_the_results": {"notes": ["By their coarse meshes of k-points, the list's energies can be several meV off.", "The magnetic order is undecided, since the lowest states are too close to rank with confidence. One of them has a net moment of 0.7 μB per formula unit, and the values are for another. Spins are parallel out to 2.75 Å, and opposed in 1/3 of the Ti1–Ti1 pairs at 4.57 Å and in 1/3 at 5.33 Å. The spins form (100) layers 2.3 to 4.6 Å apart, two up and two down. DFT often gives a metal weak moments that the real one lacks, so this one's may not be real.", "This is the lowest state found from 14 collinear starts. The list's distances and energies, per magnetic atom, are from rougher runs with fewer k-points, on the structure relaxed from parallel spins. With the full k-points, and relaxed only where that promised a gain, this state lies 0.4 meV per magnetic atom below parallel spins. Relaxing this order promised next to no gain, so its structure is the one to which the parallel start relaxed. The order that is lowest in the list ends 0.6 meV per magnetic atom above this one. The list leaves out further states, from +5.7 up. The atoms that count as magnetic here are 2/5 of the Ti."]}}